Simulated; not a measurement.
{"formula": "HgZn2Te3", "space_group": "Cc", "property": "point defect", "of": {"defect": "Te vacancy", "site": ["Te", "4a", 0.1372, 0.0925, 0.3911]}, "method": {"name": "DD-RSH-CAM supercell at one k-point, with the atoms held where r²SCAN+rVV10 left them after a search in PBEsol, and corrected for its size", "program": "VASP 6.6.1, with our DFT code for the band gap and the permittivities, and pydefect 0.10.1 for the correction", "known_error": "Seven anion vacancies' levels were 0.2 eV from measured ones on average."}, "notes": ["Charges from +2 to −2 were calculated, in a supercell of 48 atoms whose images lie 11.6 Å apart. There, at one mean-value k-point, away from Γ, VASP relaxed 17 defect structures with PBEsol, and then, with r²SCAN+rVV10, the best at each charge that the defect held. A relaxation stops, often at its first step in the second functional, once it is predicted to gain under 4 meV more in the first or 8 meV in the second, and that gain is counted. One that runs out of steps may have up to 50 meV left. The size correction (after Kumagai and Oba) uses a static permittivity of 13.3 to 13.6 by axis. Of three sites it is on the one that is lowest at a charge of +2, by 0.15 and 0.21 eV in PBEsol. Its other charges were started only there, and on another site its levels may differ.", "VASP then ran DD-RSH-CAM on six of the defect's structures and on the perfect cell, with the atoms held. Those are the states that were stable in r²SCAN or might become so, and the hybrid hasn't tested any other charge. The valence-band top is the perfect cell's highest level, moved by r²SCAN's step from its k-point to the true top, and the gap of 1.8 eV is DD-RSH-CAM's by our DFT code. These values leave out spin–orbit coupling, which narrows the ground state's gap by 0.26 eV. DD-RSH-CAM's share of exact exchange falls from 100% at short range to 11% at long range, which is the inverse of the crystal's electronic permittivity, and is half way between at 0.4 Å.", "Only the nearest neighbours are listed, so longer bonds may be left out.", "The remaining notes are on the crystal's structure and ground state.", "Without spin–orbit coupling, a narrow gap in r²SCAN+rVV10 of a compound of Sb, Te, Hg or Tl can be too wide as well as too narrow.", "With spin–orbit coupling a gap in r²SCAN+rVV10 is usually too narrow, so it needn't be nearer the real one than the gap without."], "structure": {"cell": {"a": 7.609, "b": 13.22, "c": 7.603, "beta": 109.23}, "sites": [["Hg", "4a", 0, 0.0868, 0], ["Zn", "4a", 0.0021, 0.2538, 0.5027], ["Zn", "4a", 0.0018, 0.417, 0.0013], ["Te", "4a", 0.1088, 0.418, 0.3689], ["Te", "4a", 0.1344, 0.2604, 0.871], ["Te", "4a", 0.1372, 0.0925, 0.3911]], "relaxed_in": "r²SCAN+rVV10", "starting_structure": "a calculated one from the Alexandria database"}, "values": {"host_band_gap_eV": 1.79, "stable_charges": [2, 0, -2], "transition_levels": [{"charges": "+2/0", "above_valence_band_eV": 0.54, "below_conduction_band_eV": 1.24}, {"charges": "0/-2", "above_valence_band_eV": 1.21, "below_conduction_band_eV": 0.58}]}, "ground_state": {"method": "r²SCAN+rVV10", "program": "our DFT code", "energy_above_hull_meV_per_atom": 4, "magnetic_order": "none"}, "notes_on_the_results": {"notes": ["As the Fermi level rises through the gap, the defect's charge goes from +2 to 0, then −2. (+2/0) lies 0.54 eV above the valence-band top and 1.24 eV below the conduction-band bottom. It takes more than one electron at once (negative U), and there the charge +1 lies 0.58 eV higher. (0/−2) lies 1.21 eV above the valence-band top and 0.58 eV below the conduction-band bottom. It takes more than one electron at once (negative U), and there the charge −1 lies 0.20 eV higher.", "Counting from the valence-band top, the study from r²SCAN+rVV10's energies, in HSE06's gap of 1.4 eV, has (+2/0) at 0.34 eV; (0/−2) at 0.85 eV. That puts (+2/0) 1.09 eV and (0/−2) 0.59 eV below HSE06's conduction-band bottom.", "At a charge of +2, its 2 nearest Zn (at first 2.63 Å away) move about 0.6 Å outwards, and its 2 nearest Hg (at first 2.82 Å away) move about 0.6 Å outwards. At a charge of 0, one Hg atom nearby moves 1.0 Å towards the site, and then has 1 Hg at 2.75 Å and 3 Te at 3.06 to 3.13 Å, while one other Hg atom moves 0.9 Å towards the site. At a charge of −2, one Hg atom nearby moves 2.0 Å towards the site, and then has 1 Zn at 2.59 Å and 1 Hg at 2.99 Å, while one other Hg atom moves 1.6 Å towards the site."]}, "run_times": {"this_property": ["Our DFT code, r²SCAN DFPT permittivity and Born charges with their ground state (12 atoms, 4×4×4 k-mesh, further k-points of its own for the field's response): 2.6 min on 16 vCPUs (AMD EPYC).", "Our DFT code, RPA@r²SCAN dielectric matrix at one q-point with its ground state (12 atoms, 1 k-point, 1,506 empty bands, 150 eV screening cutoff): 39 s on 16 vCPUs (AMD EPYC).", "Our DFT code, DD-RSH-CAM single point (12 atoms, 36 k-points): 2.0 min on 16 vCPUs (AMD EPYC).", "Our DFT code, r²SCAN single point, 2 runs (12 atoms): 9 s (3×3×3 k-mesh) and 48 s (5×5×5 k-mesh) on 4 vCPUs.", "Our DFT code, r²SCAN single point with band energies (12 atoms, 4×4×4 k-mesh, bands at 94 k-points): 43 s on 4 vCPUs (Intel Xeon 6975P-C).", "Our DFT code, r²SCAN single point with band energies (12 atoms, 4×4×4 k-mesh, bands at 5 k-points): 3 s on one H100 GPU.", "Our DFT code, HSE06 single point (12 atoms, 36 k-points): 3.5 min on 16 vCPUs (Intel Xeon).", "Our DFT code, r²SCAN single point with band energies (12 atoms, 4×4×4 k-mesh, bands at 4 k-points): 14 s on 4 vCPUs (AMD EPYC 9R45).", "Our DFT code, r²SCAN DFPT Γ-point phonons, permittivity and Born charges with their ground state (12 atoms, 4×4×4 k-mesh, further k-points of its own for the field's response): 18 min on 4 vCPUs (Intel Xeon 6975P-C).", "pydefect, finite-size charge corrections, 26 runs: 2 to 3 s each on 4 vCPUs, summing to 57 s.", "Its runs, timed or not, include those on the perfect crystal, and the semilocal search for the defect's structures."]}}